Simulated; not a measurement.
{"formula": "Sr2YIrO6", "space_group": "P2_1/c", "property": "plasma frequency and Fermi velocity", "method": {"name": "r²SCAN", "program": "The DFT code and BoltzTraP2 26.3.1", "known_error": "In our tests on 28 metals, its plasma frequencies missed the measured ones by 13% in the median and were mostly too high, most of all in the magnets Fe and FeSn, at 1.7 and 2.6 times the measured."}, "notes": ["BoltzTraP2 interpolated the bands from 1505 irreducible k-points. The sums over the Fermi surface are at 300 K, without spin–orbit coupling. The plasma frequency is Drude's, unscreened. All electrons are taken to have one mean free path λ, which isn't calculated. Correlations that make electrons heavier are left out.", "These are the figures of the magnetic order that is given, and can change much with that order.", "The remaining notes are on the crystal's structure and ground state.", "Without a U, r²SCAN can turn an insulating oxide or halide with moments into a metal.", "The magnetic orders were compared without spin–orbit coupling, which is strong on Ir, and can change which is lowest.", "r²SCAN can give a metal moments that are too large, or that the real one lacks, and can choose the wrong order."], "caution": "The crystal's structure or ground state is in some doubt; see the notes after the results.", "values": {"plasma_frequency_eV": 1.58, "rms_fermi_velocity_1e5_m_per_s": 1.96, "resistivity_times_mean_free_path_1e-16_ohm_m2": 42.8, "lowest_plasma_frequency_eV": 1.42, "highest_plasma_frequency_eV": 1.71, "resistivity_times_mean_free_path_along_best_axis_1e-16_ohm_m2": 37.1, "resistivity_times_mean_free_path_along_worst_axis_1e-16_ohm_m2": 50.3, "spin_polarisation_of_current_percent": -100}, "structure": {"cell": {"a": 5.783, "b": 5.803, "c": 9.982, "beta": 124.95}, "sites": [["Sr", "4e", 0.2588, 0.0331, 0.7515], ["Y", "2a", 0, 0, 0], ["Ir", "2d", 0.5, 0, 0.5], ["O", "4e", 0.1959, 0.0145, 0.2657], ["O", "4e", 0.2674, 0.701, 0.0359], ["O", "4e", 0.3391, 0.2294, 0.0379]], "relaxed_in": "r²SCAN", "starting_structure": "a calculated one from the Materials Project"}, "ground_state": {"method": "r²SCAN", "program": "dft", "energy_above_hull_meV_per_atom": 0, "magnetic_order": "ferromagnetic"}, "notes_on_the_results": {"notes": ["The plasma frequency is 1.71 eV along b, 1.58 at 23° from c and 1.42 at 23° from the normal to the bc plane, with a root mean square of 1.58.", "The resistivity times λ is 37.1 × 10⁻¹⁶ Ω m² along b, 42.9 at 7° from c and 50.3 at 7° from the normal to the bc plane, with a harmonic mean of 42.8.", "The mean plasma frequency is 0.00 eV for the majority spin and 1.58 eV for the minority spin, which add in squares. In these sums the two spins have 0.00 and 0.34 states per eV and atom. With one relaxation time, the current's spin polarisation is 100%, in favour of the minority spin.", "The remaining notes are on the crystal's structure and ground state.", "The gap depends on the magnetic order: on the k-points of the final runs in r²SCAN, an order with opposed spins at +11.5 meV per Ir has a gap of about 0.3 eV, where the given order has none.", "Spin–orbit coupling takes the ground state's density of states at the Fermi level from 0.32 to 0.23 per eV per atom.", "By the formula's charges, its Ir has four 5d electrons, and in an octahedron spin–orbit coupling usually leaves such an ion with no moment (J = 0). So the real crystal may well have no moments on Ir, and no order of them. In our tests K₂OsBr₆ and Ba₂YIrO₆ kept their moments even with the coupling, though both are really non-magnetic (Warzanowski et al., doi:10.1103/PhysRevB.108.125120, 2023; and Hammerath et al., arXiv:1707.06027, 2017)."]}, "run_times": {"this_property": ["r²SCAN single point with band energies, 9 runs (20 atoms, 576 k-points, spin-polarised): from 52 s (bands at 84 k-points) to 4.1 min (bands at 320 k-points) on 16 vCPUs, summing to 17 min.", "BoltzTraP2, band interpolation and Boltzmann transport, 4 runs (20 atoms, 8 bands): from 3 s (84 irreducible k-points) to 10 s (1,505 irreducible k-points) on 4 vCPUs (AMD EPYC), summing to 20 s.", "Together these used 4.5 vCPU-hours."]}}